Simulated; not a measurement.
{"title": "A matched pair for the selective deposition of HfO₂: Hf(OtBu)₄, with no inhibitor, on oxidised Cu and on HfO₂", "precursor": "Hf(OtBu)₄ [tetrakis(tert-butoxo)hafnium]", "series": ["Selective deposition: Hf(OtBu)₄ [tetrakis(tert-butoxo)hafnium], with no inhibitor, on two surfaces. The first is each member in turn, and the second is amorphous HfO₂ with 6.7 OH per nm²"], "method": "Plane-wave PAW DFT, on periodic slabs. Learned potentials quenched any glass and proposed the poses and paths, and r²SCAN+rVV10 refined the lowest, so it gives the structures, bond lengths and charges. The other functionals' energies are single points on those structures, with hybrids only where the slab has a gap. A lower pose or path may exist, and only a few sorts of first reaction were searched.", "known_errors": "Such calculations failed our test of whether they predict a measured selectivity. A kinetic rule, which we fixed beforehand, turned their energies into a call of growth on one surface, on the other, or with no selectivity. It was right for 22 of 50 published cases (44%), where always saying “no selectivity” is right for 25. Of the 25 selective cases it got 6 and had 3 backwards, and it called 9 of the other 25 selective. Where all the functionals agreed it was right for 19 of 38. On 24 further cases it got 11, as does that same guess. This tests the slabs, the energies and that rule together, and says nothing of any one energy's accuracy. The simpler comparisons of rates that are given here weren't tested themselves, and neither they nor the methods' agreement should be read as a forecast of whether or where a film grows. Each surface is one small, ideal patch, which is taken to stay as it is. A rate is that of the most reactive site that was found, however scarce, so a face with few such sites can seem as reactive as one with many. Steps, grain boundaries, dirt, later reactions, the precursor's decomposition in the gas and the growth of nuclei are left out, so a ratio of first steps' rates isn't a film's selectivity. This method's transition states missed our check against measurements: r²SCAN+rVV10 put 18 of 19, mostly of small molecules on silicon and metals, lower against the gas than experiments do, and was off by 0.38 eV on average (76% of their mean size, or 3.7 decades in a rate at 250 °C), and rev-vdW-DF2 by 0.30 eV (59%). A second check judged r²SCAN+rVV10's mean errors by pass marks that we fixed beforehand. Its measurements are mostly of small molecules, and its desorptions mostly of weakly bound ones, near 200 K. The 55 free-energy barriers to desorption from metals were 22% off, mostly too high, which passes, but is no better than guessing one value for all (rev-vdW-DF2 was 30% off, mostly too low, and misses). Without Au and Ag r²SCAN+rVV10's error is 32%, which would miss. The 31 on bare oxides and graphite were 18% off, which passes (rev-vdW-DF2 was 29% off, and misses). The 20 prefactors of desorption were 1.5 decades off, mostly too high, which only just passes, but is no better than guessing one value for all. The 16 free-energy barriers to a first reaction on metals were 26% off, mostly too low, which misses (rev-vdW-DF2 was 26% off, mostly too low, and misses). The 14 free-energy barriers to a layer's decomposition on metals were 51% off, mostly too high, which misses, and is no better than guessing one value for all (rev-vdW-DF2 was 50% off, and misses). The worst was four times too high, in a perfect layer that left its fragments no free site, and 3 more layers gave no value. The 10 chances that a precursor reacts at a collision were 4.2 decades off, too high in 8, which misses, and is no better than guessing one value for all (rev-vdW-DF2 was 4.0 decades off, too high in 8, and misses). About half of those references are our estimates from the dose that saturates a face, whereas the calculation is for its best site. The 12 chances that H₂ or CH₄ reacts at a collision with a metal were 1.6 decades off, too high in 12, which passes (rev-vdW-DF2 was 1.0 decades off, too high in 10, and passes). The 43 full layers' densities were 27% off, which misses. On metals the outcome was right for 42 of 43 molecules that react on heating, and 18 of 27 that leave whole, which misses. Another 5 of its slowest cases hadn't ended. No rate was checked for a precursor of Mo, Ru or Hf, on a native oxide, or for any precursor on a layer.", "definitions": "Energies are electronic ones, in eV, with no zero-point term. A binding energy, a top and a reaction energy count from the surface and the molecule apart, and are negative where they lie lower. A reaction's top is its highest saddle, or what stands in for one, and its products may lie higher still. Its barrier is that top above the whole molecule's bound state, as it's given. No barrier was searched between that state and the gas or a path's start, so the desorption barrier is taken as the binding's size. A reaction's values are those of the site where its path was followed, and its product may lie lower at another. A table of the fastest reaction's rates takes each method's own fastest at each temperature. A star marks what is bound to the surface, and ·H a molecule or ligand that has taken up a hydrogen.", "rates": {"about": "Rates are by transition-state theory, from each named method's energies on r²SCAN+rVV10's structures, with a value for each temperature. The spread is the range of the methods' logarithms. rev-vdW-DF2 and optB88-vdW are close kin, so their agreement shows little. Gases are ideal, with their translation, rigid rotation, symmetry number and spin. Calculated vibrations are r²SCAN+rVV10's harmonic ones, of the whole molecule and of the surface's light atoms that it engages. A small imaginary one counts as real, and any under 50 cm⁻¹ is raised to that. Estimated vibrations come from a rule of ours, which turns a gas's rigid motions into soft vibrations and is fitted to calculated ones, so their prefactors are only typical ones. On 919 calculated states, most of them outside that fit, it misses the free energy's thermal part by 12% on average (about 13-fold in a rate at 280 °C), and by far more with bulky ligands, so it's shifted to match a like calculated state where there is one. Every site is taken to cover 0.2 nm², to match the calculated one, to ignore its neighbours and to trap each molecule that strikes it while it's empty. Desorption follows from that by detailed balance. “At once” marks a constant over kT/h, about 10¹³ s⁻¹, where this theory fails and no spread is given. A reaction's rate is how fast an unreacted site is converted for good, if that were its only reaction. A product can fall back until its by-product leaves, or until a further step uses it up, which is assumed to take a second. Only the time that a site spends unreacted is counted, so a rate can exceed that step's. The rate includes the wait for a molecule, so it can't exceed the collisions, and methods that all reach that limit may still differ on the barrier. Tunnelling, other conformers and a weakly bound molecule's free gliding are left out, so the spread isn't the whole error. These are single steps on an ideal face, and not rates of growth.", "celsius": [150, 250, 350], "pressures_Pa": {"precursor": 10}}, "surfaces": {"oxidised Cu": {"is": "Cu₂O(100) with 5.6 bridging OH per nm² (a model of copper's native oxide)", "note": "A real native oxide is disordered, can have Cu(II) at its top, and has the metal beneath it. This slab has none of those, and no Cu that lacks a bond.", "slab's_band_edges_from_the_vacuum_eV": {"r²SCAN+rVV10": {"highest_filled": -4.16, "lowest_empty": -3.0}, "HSE06-D3(BJ)": {"highest_filled": -4.9, "lowest_empty": -2.51}}}, "HfO₂": {"is": "amorphous HfO₂ with 6.7 OH per nm²", "note": "This is one patch of 1.2 nm² of one glass, whose sites differ from each other and from other patches'.", "slab's_band_edges_from_the_vacuum_eV": {"r²SCAN+rVV10": {"highest_filled": -5.68, "lowest_empty": -1.39}, "HSE06-D3(BJ)": {"highest_filled": -6.37, "lowest_empty": -1.07}}}}, "precursor_on_the_clean_surfaces": {"oxidised Cu": {"cell": "1.43 nm², 120 atoms before the gas, 1×1 k-points and 540 eV", "doubts": ["Some of these results are doubtful; see the notes after them."], "whole_molecule": {"held_by": "1 bond between its Hf and the face's O, 1 bond between its O and the face's Cu and 1 hydrogen bond between its O and the face's H", "shortest_distances_Å": {"its Hf to the face's O": 2.12, "its O to the face's Cu": 1.88, "its O to the face's H": 1.82}, "its_most_stretched_bond": "Hf–O, by 14%", "bader_charge_of_the_bound_molecule_e": 0.02, "binding_energy_eV": {"r²SCAN+rVV10": -1.46, "rev-vdW-DF2": -0.86, "optB88-vdW": -1.46, "HSE06-D3(BJ)": -1.48, "spread": "0.62 eV (42%)"}, "vibrations": "calculated", "desorption": {"log10_prefactor_per_second_at_250_C": 23.1, "log10_rate_constant_per_second": {"r²SCAN+rVV10": [6.6, 9.8, 11.9], "rev-vdW-DF2": ["at once", "at once", "at once"], "optB88-vdW": [6.6, 9.8, 11.9], "HSE06-D3(BJ)": [6.4, 9.7, 11.8]}}}, "fastest_reaction_by_r²SCAN+rVV10_at_250_C": {"equation": "O–H* + Hf(OtBu)₄ → O–Hf(OtBu)₃* + tBuOH", "doubts": ["Some of these results are doubtful; see the notes after them."], "sort": "exchange of its OtBu with the face's O–H", "lengths_at_its_top_Å": {"O–H, parting": 1.17, "H–O, forming": 1.28, "Hf–O, forming": 2.15}, "barrier_eV": {"rev-vdW-DF2": 0.29, "HSE06-D3(BJ)": 0.35}, "top_eV": {"rev-vdW-DF2": -0.57, "optB88-vdW": -1.1, "HSE06-D3(BJ)": -1.13}, "reaction_energy_with_the_by_product_in_the_gas_eV": {"rev-vdW-DF2": -0.72, "optB88-vdW": -1.07, "HSE06-D3(BJ)": -1.22}, "the_same_with_the_product_settled_to_a_lower_form_which_the_rates_do_not_use_eV": {"r²SCAN+rVV10": -1.23, "rev-vdW-DF2": -0.94, "optB88-vdW": -1.28, "HSE06-D3(BJ)": -1.4, "spread": "0.46 eV (37%)"}, "desorption_barrier_of_the_by_product_eV": {"r²SCAN+rVV10": 0.8, "rev-vdW-DF2": 0.63, "optB88-vdW": 0.85, "HSE06-D3(BJ)": 0.73, "spread": "0.22 eV (27%)"}, "vibrations": "calculated", "log10_prefactor_per_second_at_250_C": 13.2, "notes_on_the_results": {"doubts": ["On its path the molecule comes near its periodic image, so the values include that contact."]}}, "log10_rate_of_the_fastest_reaction_per_site_per_second": {"r²SCAN+rVV10": [4.1, 4.0], "rev-vdW-DF2": [1.3, -0.1, -1.1], "optB88-vdW": [4.1, 4.0], "HSE06-D3(BJ)": [4.1, 4.0, 3.3]}, "other_reactions": [{"equation": "Hf(OtBu)₄ → Hf(OtBu)₃* + OtBu*, with further changes of bonds", "doubts": ["Some of these results are doubtful; see the notes after them."], "r²SCAN+rVV10": {"top_eV": -0.79, "reaction_energy_eV": -1.49}, "notes_on_the_results": {"doubts": ["At 250 °C its product mostly falls back.", "Bonds other than its own changed too, and the energies include that.", "On its path the molecule comes near its periodic image, so the values include that contact.", "Its reaction energy is that of a lower form of the product, to which no way was calculated."]}}], "notes_on_the_results": {"doubts": ["The bound molecule comes within 2.1 Å of its periodic image, so its energy includes that contact.", "The face has rearranged under the bound molecule, in that 1 of its Cu–O bonds parted. The binding includes that, and no barrier to it was searched for."]}}, "HfO₂": {"cell": "2.39 nm², 210 atoms before the gas, 1×1 k-points and 540 eV", "whole_molecule": {"held_by": "2 bonds between its Hf and the face's O, 1 bond between its O and the face's Hf and 3 hydrogen bonds between its O and the face's H", "shortest_distances_Å": {"its Hf to the face's O": 2.16, "its O to the face's Hf": 2.27, "its O to the face's H": 1.61}, "its_most_stretched_bond": "Hf–O, by 17%", "bader_charge_of_the_bound_molecule_e": 0.02, "binding_energy_eV": {"r²SCAN+rVV10": -2.5, "rev-vdW-DF2": -1.85, "optB88-vdW": -2.44, "HSE06-D3(BJ)": -2.52, "ωB97M-V": -2.71, "spread": "0.86 eV (34%)"}, "vibrations": "calculated", "desorption": {"log10_prefactor_per_second_at_250_C": 25.4, "log10_rate_constant_per_second": {"r²SCAN+rVV10": [2.4, 6.1], "rev-vdW-DF2": [4.8, 8.7, 11.4], "optB88-vdW": [-2.4, 3.0, 6.5], "HSE06-D3(BJ)": [-3.2, 2.3, 6.0], "ωB97M-V": [-5.5, 0.4, 4.4]}}}, "fastest_reaction_by_r²SCAN+rVV10_at_250_C": {"equation": "O–H* + Hf(OtBu)₄ → O–Hf(OtBu)₃* + tBuOH", "sort": "exchange of its OtBu with the face's O–H", "lengths_at_its_top_Å": {"O–H, parting": 1.21, "H–O, forming": 1.22, "Hf–O, forming": 2.18}, "barrier_eV": {"r²SCAN+rVV10": 0.43, "rev-vdW-DF2": 0.34, "optB88-vdW": 0.39, "HSE06-D3(BJ)": 0.38, "ωB97M-V": 0.58, "spread": "0.24 eV (56%)"}, "top_eV": {"r²SCAN+rVV10": -2.08, "rev-vdW-DF2": -1.5, "optB88-vdW": -2.05, "HSE06-D3(BJ)": -2.13, "ωB97M-V": -2.12, "spread": "0.63 eV (30%)"}, "reaction_energy_with_the_by_product_in_the_gas_eV": {"r²SCAN+rVV10": -1.41, "rev-vdW-DF2": -1.07, "optB88-vdW": -1.36, "HSE06-D3(BJ)": -1.52, "ωB97M-V": -1.38, "spread": "0.45 eV (32%)"}, "desorption_barrier_of_the_by_product_eV": {"r²SCAN+rVV10": 0.82, "rev-vdW-DF2": 0.6, "optB88-vdW": 0.87, "HSE06-D3(BJ)": 0.81, "ωB97M-V": 0.93, "spread": "0.33 eV (40%)"}, "vibrations": "calculated", "log10_prefactor_per_second_at_250_C": 13.3, "notes_on_the_results": {"doubts": ["A neighbouring proton served, and at the path's end its group hasn't got the reacting group's own in return."]}}, "log10_rate_of_the_fastest_reaction_per_site_per_second": {"r²SCAN+rVV10": [4.1, 4.0, 4.0], "rev-vdW-DF2": [4.1, 4.0, 3.7], "optB88-vdW": [4.1, 4.0, 4.0], "HSE06-D3(BJ)": [4.1, 4.0, 4.0], "ωB97M-V": [4.1, 4.0, 4.0], "spread": [0.0, 0.0, 0.3]}, "other_reactions": [{"equation": "Hf(OtBu)₄ → Hf(OtBu)₃* + OtBu*", "doubts": ["Its top is the highest structure on the lowest way through all that DFT's search calculated, and may be no true saddle.", "Some of these results are doubtful; see the notes after them."], "r²SCAN+rVV10": {"top_eV": -1.57, "reaction_energy_eV": -1.97}, "notes_on_the_results": {"doubts": ["At 250 °C its product mostly falls back.", "Its reaction energy is that of a lower form of the product, to which no way was calculated."]}}]}}, "comparison": {"about": "These are calculated steps on ideal slabs, and no forecast of whether or where a film grows, even where the methods agree. A rule that we built on such steps called 22 of 50 published cases of selective deposition rightly (44%), where always saying “no selectivity” gets 25. What follows comes from the same states as the rates above. The precursor's uptake is how often an empty site gains it for at least a second. Where the bound molecule stays that long, every collision is assumed to count, less any that a calculated saddle before that state turns back. Otherwise it's the collisions times the chance of its likeliest reaction that leaves its central atom there. It has a range where a product can fall back or carry that atom off, or where the whole molecule, if it ignored its neighbours, would fill most sites but leaves within a second, as the further step that uses that state up takes a second or no time. Where r²SCAN+rVV10 has a by-product leave within that second, its calculated exit is the further step, and gives no range.", "log10_of_the_precursor's_uptake_on_oxidised Cu_over_that_on_HfO₂": {"r²SCAN+rVV10": [0.0, -0.1], "rev-vdW-DF2": [-2.8, -4.2, -4.8], "optB88-vdW": [0.0, -0.1], "HSE06-D3(BJ)": [0.0, 0.0, -0.7]}, "at_250_C": "By r²SCAN+rVV10, on oxidised Cu the precursor is taken up by reacting (O–H* + Hf(OtBu)₄ → O–Hf(OtBu)₃* + tBuOH), at about 10^4 s⁻¹. On HfO₂ the precursor is taken up by reacting (O–H* + Hf(OtBu)₄ → O–Hf(OtBu)₃* + tBuOH), at about 10^4 s⁻¹. Its calculated uptake is within tenfold on the two by r²SCAN+rVV10, optB88-vdW and HSE06-D3(BJ), but at least tenfold faster on HfO₂ by rev-vdW-DF2. It's over 1 s⁻¹ on both by r²SCAN+rVV10, optB88-vdW and HSE06-D3(BJ)."}, "run_times": {"about": "Measured hours of all the calculations that this pair draws on, most of which other records share. A card is a GPU.", "programs": ["dft", "dft", "PET-MAD-S 1.6.0", "dft-python", "simple-dftd3 1.7"], "r²SCAN+rVV10": {"core_hours": 1353.81}, "rev-vdW-DF2": {"core_hours": 24.82}, "optB88-vdW": {"core_hours": 28.4}, "HSE06-D3(BJ)": {"core_hours": 53.41, "card_hours": 0.17}, "ωB97M-V": {"core_hours": 0.22, "card_hours": 0.57}, "searches, and other runs": {"core_hours": 422.25, "card_hours": 0.19}}}